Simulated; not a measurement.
{"material": "amorphous SiO₂/largely crystalline HfO₂ with an oxide layer of 75% Ho and 25% U", "family": "dipole layers between amorphous silica and largely crystalline hafnia", "design": {"dopant": "U", "codopant": "Ho", "share": 75}, "added_cations_1e14_per_cm2": {"Ho": 5.44, "U": 1.81}, "method": "Learned potentials made this structure. NEP89 quenched the two films, and PET-MAD relaxed them, and then, with every mass set to 25 u, melted the middle of the stack at 5000 K, held it at 3200 K for 4.5 ps, cooled it to 1400 K in 9 ps and then to 100 K, and relaxed it. r²SCAN in our DFT code at 500 eV (PAW, Γ point, dipole correction) then relaxed it for up to 12 steps, towards 0.12 eV/Å. Atoms tagged 0 stayed where the potentials put them, and those tagged 2 moved as one body. The undoped stacks' and crystalline oxides' values were calculated beforehand in our DFT code, with the same PAW files. A threshold shift is the vacuum step of a blank, which is the same stack with a layer of HfO₂, less this stack's. The learned potential is poor for open 4f shells, so it melted Y in place of Ho, and only the DFT relaxation tells the two apart. There Ho is trivalent, with its 4f electrons held in the core, so their levels are left out of the gap.", "check_against_measurements": "This method missed its check: for six elements, differences between mean shifts were 0.32 V off, where 0.25 was allowed and predicting no change gives 0.44. That supports a large change's direction, and not its size. The other quantities are unchecked. No measured shift was compared for Ho. No measured shift was compared for U.", "limits": "There is no silicon channel, gate metal or fixed charge, and the layer was put at the interface by hand. The potentials have no explicit long-range electrostatics. PET-MAD's energies favour large dipoles more than r²SCAN's do, so it probably exaggerates differences between layers. The slab's free faces can set its gap. The melt's height is fixed by an assumed volume for each oxide, which the added thickness mostly repeats.", "note": "This is one small glass. Its step scatters from glass to glass by 0.6 to 1.2 V, depending on the layer, so only the mean of many is a prediction. A state's shares are as our DFT code divides it among the atoms, and another division would give other shares.", "caution": "Some of these results are doubtful; see the notes after them.", "zero_of_the_shifts": "The blank only adds HfO₂ to HfO₂, which should shift nothing, yet its vacuum step lies 0.26 ± 0.05 V from that of the stack with no layer, for an unknown cause. So the zero of these shifts is unsure by about that much, and those from the blank were mostly more negative than the measured ones. This layer's mean shift is negative from the blank and positive from the stack with no layer, so the calculation doesn't show which way it moves a threshold.", "threshold_shift_of_all_cells_V": {"mean": -0.225, "standard_error": 0.073, "cells": 126, "mean_from_the_stack_with_no_layer": 0.042}, "r2SCAN": {"vacuum_step_hafnia_less_silica_eV": -2.555, "slab_gap_eV": 1.16, "highest_filled_state_shares": {"Si": 0.03, "O": 0.95, "Hf": 0.0, "Ho": 0.01, "U": 0.0}, "lowest_empty_state_shares": {"Si": 0.0, "O": 0.1, "Hf": 0.0, "Ho": 0.0, "U": 0.89}, "threshold_shift_V": 0.623, "largest_force_left_eV_per_angstrom": 0.358, "dopants": {"Ho": {"effective_coordination_number": 4.72, "oxygen_bond_angstrom": 2.223, "share_of_its_oxygens_on_Si": 0.52, "share_of_its_oxygens_on_Hf": 0.44}, "U": {"effective_coordination_number": 4.59, "oxygen_bond_angstrom": 2.033, "share_of_its_oxygens_on_Si": 0.18, "share_of_its_oxygens_on_Hf": 0.55}}, "Si_O_Si_bridges": 40, "oxygens_on_one_Si": 17, "O_O_bonds": 0}, "structure_from_the_learned_potentials": {"cell_angstrom": [10.5, 10.5, 30.0], "elements": "Si O O O O Si Si O O O Si O Si O O Si Si O Si Si O O O O O O O Si O O Si O O O O O O O Si O Si Si O O Si O Si O O O O Si O O O O Si O O O Si O O Si O O Si O O Si Si Si O Hf Hf O O O O O O O O Hf O Hf O O O O O Hf O Hf O Hf O O O O O Hf Hf O O Hf Hf O O O O O Hf Hf O O O O Hf Hf O O O O Hf Hf O O O O Hf Hf O O Hf Hf O Hf Hf O O O Hf O O O Ho O O O Ho O Ho O O U O U Ho O O O O Ho O O Ho", "tags": "00000101101101110010101010110010110000110110010101101101111000011010010022122212111111222121212112212111221211122211112212211211122222211221221111111111111111111111111", "positions_angstrom": [[2.89, 8.423, 6.05], [7.888, 6.806, 6.398], [8.286, 2.009, 7.376], [9.665, 8.575, 5.902], [4.387, 8.602, 5.474], [5.382, 2.061, 15.553], [6.776, 9.222, 8.931], [4.122, 3.616, 10.083], [7.537, 0.634, 18.149], [8.072, 8.752, 8.067], [10.334, 9.031, 16.114], [0.865, 7.26, 12.154], [1.938, 3.24, 7.117], [6.977, 10.446, 9.944], [8.74, 2.906, 16.998], [8.913, 4.853, 10.014], [1.843, 8.073, 8.591], [3.144, 2.26, 6.637], [0.062, 6.018, 15.015], [1.388, 6.0, 6.592], [5.869, 2.026, 10.892], [4.971, 0.527, 5.884], [6.736, 8.66, 15.285], [1.742, 9.541, 5.692], [10.37, 3.666, 19.016], [8.966, 5.626, 8.586], [9.259, 3.279, 10.006], [10.112, 3.348, 16.227], [0.643, 9.047, 8.05], [0.4, 2.81, 6.812], [10.436, 2.138, 10.342], [2.182, 4.626, 6.354], [6.19, 6.715, 12.305], [5.807, 3.344, 14.636], [7.006, 9.18, 5.639], [5.868, 2.868, 6.329], [1.496, 6.551, 8.123], [10.315, 5.756, 6.294], [2.254, 6.947, 11.342], [6.582, 7.883, 9.917], [8.16, 8.385, 6.473], [6.398, 0.516, 11.406], [7.487, 0.846, 12.521], [10.125, 0.452, 6.422], [8.85, 5.644, 6.963], [1.358, 2.876, 10.874], [0.329, 9.528, 6.512], [2.18, 8.056, 10.134], [4.987, 1.571, 8.388], [9.12, 8.587, 17.171], [3.462, 7.272, 12.301], [9.874, 1.693, 7.394], [10.132, 1.228, 11.61], [5.347, 9.97, 12.038], [2.157, 7.042, 5.614], [10.032, 5.424, 11.031], [7.203, 6.927, 11.078], [2.368, 5.414, 10.725], [9.676, 6.008, 13.648], [5.635, 9.435, 7.804], [4.702, 1.822, 6.796], [6.578, 3.609, 8.69], [3.113, 8.473, 7.667], [9.91, 6.589, 12.141], [10.316, 2.716, 14.722], [1.97, 3.516, 8.702], [2.469, 3.879, 10.192], [10.328, 1.296, 8.878], [8.047, 4.34, 6.498], [5.395, 2.713, 9.508], [7.188, 3.207, 7.22], [5.518, 9.542, 6.191], [3.479, 2.217, 22.698], [10.478, 0.747, 24.091], [1.674, 7.58, 19.351], [6.974, 2.217, 22.703], [5.224, 4.704, 24.468], [5.23, 7.146, 24.519], [5.179, 8.902, 20.787], [5.23, 9.954, 24.464], [3.278, 1.104, 18.424], [6.543, 0.926, 15.375], [7.087, 8.657, 18.832], [3.455, 10.254, 20.369], [1.783, 6.163, 20.778], [10.471, 5.038, 20.452], [10.476, 4.745, 22.511], [10.473, 7.468, 22.706], [10.484, 9.996, 22.507], [0.088, 8.874, 19.138], [1.731, 9.951, 24.462], [3.25, 10.176, 16.916], [3.476, 4.746, 22.512], [3.488, 5.014, 20.382], [10.476, 2.22, 22.705], [7.067, 5.012, 20.369], [1.86, 8.887, 20.929], [3.477, 7.466, 22.708], [8.724, 4.704, 24.466], [7.612, 5.955, 18.53], [6.981, 7.464, 22.7], [1.57, 2.457, 19.013], [8.88, 7.566, 19.118], [0.08, 6.39, 18.854], [1.731, 1.893, 24.514], [3.479, 0.747, 24.089], [5.017, 2.477, 19.017], [8.723, 7.149, 24.526], [3.864, 1.311, 15.538], [5.565, 2.679, 17.071], [6.912, 3.469, 18.959], [3.483, 9.991, 22.507], [6.977, 5.998, 24.095], [8.725, 3.334, 22.993], [5.136, 3.578, 20.824], [5.272, 6.058, 20.256], [3.459, 8.098, 16.03], [8.688, 3.603, 20.84], [6.976, 0.749, 24.094], [8.726, 8.584, 22.991], [5.303, 0.842, 20.145], [1.724, 4.701, 24.467], [8.731, 9.957, 24.459], [8.753, 6.19, 20.729], [8.774, 2.349, 19.089], [1.726, 8.582, 22.99], [1.775, 0.93, 20.516], [3.17, 9.014, 18.744], [3.374, 3.627, 18.903], [5.224, 1.898, 24.521], [5.226, 3.336, 22.993], [5.23, 8.582, 22.992], [1.72, 7.143, 24.52], [6.977, 9.994, 22.51], [10.472, 5.997, 24.096], [6.977, 10.058, 20.346], [1.693, 3.618, 20.804], [1.728, 3.335, 22.991], [3.474, 5.996, 24.098], [8.694, 8.855, 20.831], [8.725, 1.897, 24.52], [6.978, 4.742, 22.512], [10.454, 10.356, 20.419], [8.576, 0.881, 20.538], [4.653, 6.171, 14.421], [7.481, 5.352, 10.64], [9.254, 1.065, 13.511], [1.553, 5.388, 14.948], [9.452, 10.051, 15.186], [3.125, 6.362, 18.529], [6.991, 4.545, 16.912], [8.64, 7.508, 11.671], [5.125, 7.624, 18.69], [10.44, 1.163, 18.823], [3.573, 4.252, 16.133], [3.508, 6.124, 16.094], [1.065, 2.97, 16.909], [7.244, 9.87, 16.618], [5.059, 8.238, 13.297], [1.262, 9.736, 16.554], [0.24, 7.558, 15.5], [5.197, 9.723, 17.25], [3.261, 3.659, 13.081], [5.049, 4.601, 12.948], [5.414, 6.12, 17.045], [9.732, 4.995, 16.033], [2.209, 3.13, 14.763]]}, "structure_after_r2SCAN": {"cell_angstrom": [10.5, 10.5, 30.0], "elements": "Si O O O O Si Si O O O Si O Si O O Si Si O Si Si O O O O O O O Si O O Si O O O O O O O Si O Si Si O O Si O Si O O O O Si O O O O Si O O O Si O O Si O O Si O O Si Si Si O Hf Hf O O O O O O O O Hf O Hf O O O O O Hf O Hf O Hf O O O O O Hf Hf O O Hf Hf O O O O O Hf Hf O O O O Hf Hf O O O O Hf Hf O O O O Hf Hf O O Hf Hf O Hf Hf O O O Hf O O O Ho O O O Ho O Ho O O U O U Ho O O O O Ho O O Ho", "tags": "00000101101101110010101010110010110000110110010101101101111000011010010022122212111111222121212112212111221211122211112212211211122222211221221111111111111111111111111", "positions_angstrom": [[2.89, 8.423, 6.05], [7.888, 6.806, 6.398], [8.286, 2.009, 7.376], [9.665, 8.575, 5.902], [4.387, 8.602, 5.474], [5.336, 1.984, 14.951], [6.776, 9.222, 8.931], [4.168, 3.807, 9.912], [7.456, 0.67, 17.741], [8.072, 8.752, 8.067], [10.384, 8.966, 15.671], [0.682, 7.324, 12.02], [1.938, 3.24, 7.117], [6.912, 10.47, 9.922], [8.771, 2.762, 16.404], [8.817, 4.798, 9.972], [1.843, 8.073, 8.591], [3.144, 2.26, 6.637], [0.025, 5.987, 14.682], [1.388, 6.0, 6.592], [5.712, 2.095, 10.864], [4.971, 0.527, 5.884], [6.752, 8.579, 14.833], [1.742, 9.541, 5.692], [10.401, 3.618, 18.379], [8.966, 5.626, 8.586], [9.129, 3.221, 10.011], [10.162, 3.299, 15.743], [0.643, 9.047, 8.05], [0.4, 2.81, 6.812], [10.37, 2.129, 10.296], [2.182, 4.626, 6.354], [5.998, 6.678, 12.107], [5.59, 3.118, 13.847], [7.006, 9.18, 5.639], [5.868, 2.868, 6.329], [1.496, 6.551, 8.123], [10.315, 5.756, 6.294], [2.121, 7.009, 11.288], [6.457, 7.865, 9.815], [8.16, 8.385, 6.473], [6.283, 0.569, 11.327], [7.41, 0.956, 12.367], [10.125, 0.452, 6.422], [8.85, 5.644, 6.963], [1.196, 2.948, 10.846], [0.329, 9.528, 6.512], [2.159, 8.151, 10.13], [4.987, 1.571, 8.388], [9.1, 8.503, 16.63], [3.231, 7.384, 12.348], [9.874, 1.693, 7.394], [10.144, 1.12, 11.506], [5.261, 10.021, 11.991], [2.157, 7.042, 5.614], [9.896, 5.379, 11.02], [7.068, 6.892, 10.938], [2.24, 5.534, 10.593], [9.432, 6.125, 13.502], [5.635, 9.435, 7.804], [4.702, 1.822, 6.796], [6.578, 3.609, 8.69], [3.113, 8.473, 7.667], [9.744, 6.644, 11.987], [10.326, 2.835, 14.172], [1.97, 3.516, 8.702], [2.441, 3.919, 10.291], [10.328, 1.296, 8.878], [8.047, 4.34, 6.498], [5.35, 2.765, 9.426], [7.188, 3.207, 7.22], [5.518, 9.542, 6.191], [3.503, 2.222, 22.057], [10.502, 0.751, 23.45], [1.696, 7.559, 18.695], [6.998, 2.221, 22.062], [5.247, 4.709, 23.827], [5.253, 7.15, 23.878], [5.213, 8.885, 20.136], [5.254, 9.958, 23.823], [3.36, 1.036, 17.813], [6.594, 0.909, 14.946], [7.11, 8.636, 18.219], [3.518, 10.218, 19.714], [1.837, 6.143, 20.104], [10.499, 4.999, 19.806], [10.499, 4.749, 21.87], [10.497, 7.473, 22.065], [10.507, 10.0, 21.866], [0.107, 8.838, 18.509], [1.755, 9.955, 23.821], [3.288, 10.078, 16.263], [3.5, 4.75, 21.871], [3.508, 4.958, 19.749], [10.5, 2.224, 22.064], [7.061, 4.984, 19.755], [1.879, 8.87, 20.278], [3.5, 7.47, 22.067], [8.748, 4.709, 23.826], [7.57, 5.971, 17.942], [7.005, 7.468, 22.059], [1.621, 2.399, 18.37], [8.889, 7.534, 18.566], [0.077, 6.359, 18.255], [1.754, 1.897, 23.873], [3.503, 0.751, 23.448], [5.061, 2.43, 18.352], [8.746, 7.153, 23.885], [3.889, 1.15, 14.961], [5.56, 2.745, 16.402], [6.949, 3.462, 18.327], [3.506, 9.995, 21.866], [7.001, 6.003, 23.454], [8.749, 3.339, 22.352], [5.183, 3.566, 20.175], [5.252, 6.039, 19.598], [3.672, 8.144, 15.317], [8.704, 3.59, 20.205], [6.999, 0.753, 23.453], [8.75, 8.589, 22.35], [5.321, 0.852, 19.579], [1.748, 4.705, 23.826], [8.754, 9.962, 23.818], [8.763, 6.148, 20.13], [8.796, 2.282, 18.518], [1.75, 8.586, 22.35], [1.823, 0.904, 19.875], [3.244, 8.93, 18.115], [3.418, 3.578, 18.271], [5.248, 1.902, 23.88], [5.249, 3.341, 22.352], [5.253, 8.587, 22.351], [1.744, 7.148, 23.879], [7.001, 9.999, 21.869], [10.496, 6.001, 23.455], [7.004, 10.077, 19.717], [1.723, 3.6, 20.162], [1.751, 3.339, 22.35], [3.497, 6.001, 23.457], [8.715, 8.838, 20.205], [8.748, 1.902, 23.879], [7.002, 4.746, 21.871], [10.518, 10.326, 19.795], [8.656, 0.859, 19.996], [4.564, 5.844, 13.94], [7.356, 5.291, 10.575], [9.182, 1.103, 13.305], [1.452, 5.311, 14.347], [9.497, 9.969, 14.742], [3.101, 6.328, 17.761], [7.077, 4.543, 16.385], [8.48, 7.528, 11.488], [5.171, 7.57, 18.048], [10.46, 1.116, 18.205], [3.408, 4.135, 15.49], [3.481, 6.03, 15.516], [1.128, 2.848, 16.308], [7.261, 9.836, 16.127], [4.941, 8.252, 13.152], [1.298, 9.701, 16.064], [0.399, 7.467, 15.223], [5.285, 9.71, 16.735], [3.124, 3.736, 12.193], [5.104, 4.437, 12.218], [5.396, 5.994, 16.437], [9.763, 4.946, 15.726], [2.09, 3.209, 13.948]]}, "notes_on_the_results": {"known_limit": "Where our DFT code holds a lanthanide's 4f shell in the core, it uses pslibrary's PAW files with an added f projector. That projector was set by agreement with VASP, so a repeat in VASP isn't wholly independent. "}, "run_times": ["melt and quench of 2 cells with the learned potential PET-MAD, 64 runs (167 atoms): 2,405 to 5,706 s each on 4 vCPUs (AMD EPYC, Intel Xeon).", "r²SCAN relaxation in our DFT code, 128 runs (167 atoms): 357 to 2,439 s each on 16 vCPUs (AMD EPYC, Intel Xeon).", "HSE06 single point in our DFT code, 4 runs (167 atoms): 671 to 1,507 s each on 16 vCPUs (AMD EPYC, Intel Xeon)."]}